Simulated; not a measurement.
{"formula": "Li2SnO3", "space_group": "C2/c", "property": "orbital make-up of the electronic states", "method": {"name": "r²SCAN, with Löwdin's projections of the states", "program": "our DFT code", "known_error": "In our tests on 61 crystals, our DFT code and VASP agreed within 0.05 eV on a centre and 1 point on a share nine times in ten, but another choice of orbitals often changes a share by 10 to 60% of itself, and typically moves a centre by 0.1 eV, or by 0.3 for an early metal's d and 0.7 for a metal's p."}, "notes": ["Our DFT code projects the states on free atoms' orbitals, made orthogonal by Löwdin's method, and our own script averages over energy, so counts and shares are approximate.", "A shell's centre is the mean energy of the middle 80% of its filled states, over all its element's atoms, and its marks are the means around their 10% and 90% points. Its count includes its share of the bonds, so a formally empty shell has one too.", "What a shell has below the lowest energy that is counted, as in the 2s bands of N, O and F, is left out, so its count can be short.", "Energies are from the valence-band top, and states are counted down to −12 eV, or −17 for Sn 5s. A shell may have gaps between its marks, so its centre is a mean and needn't be a level. Weight in a distant band can pull a mark far out, and the centre too.", "The shares of the highest filled and the lowest empty state are means over any states that are degenerate with them. Those within 0.3 eV can differ, since a flatter band nearby can outweigh that state.", "These states are calculated without spin–orbit coupling, which would split Sn 5p.", "The remaining notes are on the crystal's structure and ground state.", "The gap in r²SCAN is typically 20 to 30% too narrow, by our tests."], "caution": "Some of these results are doubtful; see the notes after them.", "structure": {"cell": {"a": 5.287, "b": 9.182, "c": 9.984, "beta": 100.33}, "sites": [["Li", "4c", 0.25, 0.25, 0], ["Li", "4e", 0, 0.5852, 0.25], ["Li", "8f", 0.2354, 0.4222, 0.4991], ["Sn", "4e", 0, 0.2497, 0.25], ["Sn", "4e", 0, 0.9172, 0.25], ["O", "8f", 0.1108, 0.0832, 0.1331], ["O", "8f", 0.1346, 0.4076, 0.1305], ["O", "8f", 0.1362, 0.2404, 0.6331]], "relaxed_in": "r²SCAN", "starting_structure": "a calculated one from the Materials Project"}, "values": {"filled_shells": {"Sn 5s": {"electrons_per_atom": 0.7, "centre_eV": -5.63, "lower_mark_eV": -6.2, "upper_mark_eV": -4.9}, "Sn 5p": {"electrons_per_atom": 0.9, "centre_eV": -3.22, "lower_mark_eV": -4.2, "upper_mark_eV": -1.7}, "O 2p": {"electrons_per_atom": 5.2, "centre_eV": -1.6, "lower_mark_eV": -4.4, "upper_mark_eV": -0.2}}, "shares_within_0.3_eV_of_the_valence_band_top_percent": {"O 2p": 98, "the rest": 2}, "shares_within_0.3_eV_of_the_conduction_band_bottom_percent": {"Sn 5s": 23, "O 2p": 20, "the rest": 57}, "shares_of_the_highest_filled_state_percent": {"O 2p": 98, "the rest": 2}, "shares_of_the_lowest_empty_state_percent": {"Sn 5s": 22, "O 2p": 17, "the rest": 61}}, "ground_state": {"method": "r²SCAN", "program": "our DFT code", "energy_above_hull_meV_per_atom": 0, "magnetic_order": "none"}, "notes_on_the_results": {"notes": ["The rest of the states lies in shells that aren't named, such as most elements' outer s, or in no orbital, as between the atoms. At the conduction-band bottom it is so large that the named shells are a poor description. Most metals' empty p shells aren't projected on, so their neighbours' counts and shares take in part of that weight."]}, "run_times": {"this_property": ["Our DFT code, r²SCAN single point with density of states (24 atoms, 108 k-points, 864-point k-mesh for the density of states): 32 s on 16 vCPUs (AMD EPYC)."]}}